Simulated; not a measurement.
{"formula": "Li2Sc2IrPdSn2", "space_group": "P-4m2", "property": "electric field gradients and quadrupole couplings", "method": {"name": "r²SCAN", "program": "our DFT code", "known_error": "These runs use's own PAW data, which differ from the ground state's."}, "notes": ["The gradients are for atoms at rest. Vzz is the tensor's principal value of largest size. A coupling is the size of eQVzz/h, for the isotope's tabulated quadrupole moment Q (Stone, IAEA, INDC(NDS)-0833, 2021). A site's number counts its element's sites in the structure's order.", "Spin–orbit coupling is left out, which can move the gradients at and beside Ir and Sn. In our tests it moved some heavy elements' by next to nothing, and Bi's in Bi₂Se₃ by over half."], "caution": "Some of these results are doubtful; see the notes after them.", "values": {"sites": {"Li1": {"Vzz_1e21_V_per_m2": 0.03}, "Li2": {"Vzz_1e21_V_per_m2": -0.03}, "Sc": {"Vzz_1e21_V_per_m2": -1.74, "asymmetry": 0.89, "isotope": "45Sc", "quadrupole_coupling_size_MHz": 9.24, "highest_NQR_line_MHz": 1.81}, "Ir": {"Vzz_1e21_V_per_m2": 2.06, "asymmetry": 0.0, "Vzz_axis": "along c", "isotope": "191Ir", "quadrupole_coupling_size_MHz": 40.6, "highest_NQR_line_MHz": 20.3}, "Pd": {"Vzz_1e21_V_per_m2": -0.57, "asymmetry": 0.0, "isotope": "105Pd", "quadrupole_coupling_size_MHz": 9.13, "highest_NQR_line_MHz": 2.74}, "Sn": {"Vzz_1e21_V_per_m2": 0.98, "asymmetry": 0.83}}}, "structure": {"cell": {"a": 4.577, "c": 6.483}, "sites": [["Li", "1a", 0, 0, 0], ["Li", "1c", 0.5, 0.5, 0.5], ["Sc", "2g", 0, 0.5, 0.2431], ["Ir", "1b", 0.5, 0.5, 0], ["Pd", "1d", 0, 0, 0.5], ["Sn", "2g", 0, 0.5, 0.7525]], "relaxed_in": "r²SCAN", "starting_structure": "a calculated one from the Open Quantum Materials Database"}, "ground_state": {"method": "r²SCAN", "program": "our DFT code", "energy_above_hull_meV_per_atom": 0, "magnetic_order": "none"}, "notes_on_the_results": {"notes": ["By Löwdin's projections in our DFT code, Ir's d orbitals hold 8.22 electrons, and dxy + dx²−y² − (dxz + dyz)/2 − dz² is −0.02, with z along the axis of Vzz. These counts move charge from anions to cations, so they compare only between sites with like neighbours, and to about 0.03 electron. A positive imbalance makes Vzz more positive, but uneven p orbitals, which aren't counted, often outweigh it.", "The gradient at Pd is what is left of large parts that cancel. In our repeats of gradients over 0.3 × 10²¹ V/m² that passed our other checks, our DFT code's and VASP's sizes differed by over a quarter at 3 of 36 sites of Pd.", "The gradient at Ir is less sure than the known error says.", "At Li1, Li2, Sc, Pd and Sn, a coarser mesh of k-points may change the gradient by up to a quarter, or by 0.04 × 10²¹ V/m² where it is small.", "At Li1 the asymmetry comes out as 0.00, and 7Li's coupling and highest NQR line as 0.026 and 0.013 MHz. Only Vzz is given as a value, and it shows only that the gradient is near zero, since in a metal so small a one may be mostly the k-mesh's noise.", "At Li2 the asymmetry comes out as 0.00, and 7Li's coupling and highest NQR line as 0.026 and 0.013 MHz. Only Vzz is given as a value, and it shows only that the gradient is near zero, since in a metal so small a one may be mostly the k-mesh's noise.", "Where the asymmetry is near 1, Vzz's sign and axis say little."]}, "run_times": {"this_property": ["Our DFT code, r²SCAN single point with electric field gradients (8 atoms, 2,916 k-points): 76 s on 4 vCPUs (Intel Xeon).", "Our DFT code, r²SCAN single point with electric field gradients on a coarser k-mesh as a check (8 atoms, 1,372 k-points): 52 s on 4 vCPUs (Intel Xeon).", "Our DFT code, r²SCAN single point (8 atoms, 640 k-points): 33 s on 4 vCPUs (Intel Xeon).", "Together these used 11 vCPU-minutes."]}}